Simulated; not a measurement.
{"formula": "GeV4Se8", "space_group": "I-4m2", "property": "vacancy", "of": {"defect": "V vacancy", "ends_as": "Ge on V's site, 4.4 Å from a vacancy of Ge", "charge": 0}, "method": {"name": "r²SCAN supercell, relaxed in a fixed cell", "program": "dft", "known_error": "In 25 pure metals the vacancy's energy was 0.3 eV from the measured one on average and up to 1.1 eV off; no alloy or metallic compound was checked, and of magnetic compounds only two oxides, whose O vacancies were 0.3 and 0.9 eV too high."}, "notes": ["It is in a ferromagnetic supercell of 52 atoms that repeats every 10.5 Å.", "In the compound the chemical potential of V is at most its element's, and wherever it is lower, the vacancy costs less by as much.", "The remaining notes are on the crystal's structure and ground state.", "Without a U, r²SCAN can turn an insulating sulfide or selenide with moments into a metal, as r²SCAN did GaV₄S₈ in our tests, though most such metals had no gap in HSE06 either.", "r²SCAN can give a metal moments that are too large, or that the real one lacks, and can choose the wrong order."], "structure": {"cell": {"a": 7.421, "c": 10.172}, "sites": [["Ge", "2a", 0, 0, 0], ["V", "8i", 0.2261, 0, 0.3982], ["Se", "8i", 0.244, 0, 0.6343], ["Se", "8i", 0.2742, 0, 0.1343]], "relaxed_in": "r²SCAN", "starting_structure": "a calculated one from the Materials Project"}, "values": {"formation_energy_with_its_atom_put_in_its_element_eV": 2.62, "the_same_with_no_atom_moved_eV": 3.46, "element_as": "bcc V (space group Im-3m)", "change_of_net_moment_muB": -3.5}, "ground_state": {"method": "r²SCAN", "program": "dft", "energy_above_hull_meV_per_atom": 0, "magnetic_order": "ferromagnetic"}, "notes_on_the_results": {"notes": ["Relaxing moves the nearest atoms: 6 Se by between 0.14 Å inwards and 0.16 Å outwards. One Ge atom moves into the empty site and leaves its own, so the defect is an antisite, 4.4 Å from a vacancy of Ge. The distances that shorten by 0.4 Å or more, to under 3.6 Å, are 2 Ge–Se from 4.39 to 2.44 Å, 1 Ge–Se from 6.79 to 2.51 Å, 2 Ge–Se from 5.54 to 2.78 Å, 1 Ge–V from 4.36 to 3.33 Å and 2 Ge–V from 6.62 to 3.47 Å.", "A learned potential (PET-OMat) gave DFT its first guess, and found no other low minimum by pushing the atoms around this vacancy. The potential also relaxed nearby atoms of other elements into the empty site. Only its lowest result was a further starting structure for DFT, with one Ge moved in from 4.4 Å away. That led to the lowest form. No run began with a new bond between the anions around the site that the Ge left, which might lower the form with the moved Ge. A form with the site still empty could persist behind a barrier, which wasn't calculated. Such a search can miss a still lower form. Also relaxed: the same site from its first guess, 0.31 eV higher (its largest move is V's 0.15 Å).", "The remaining notes are on the crystal's structure and ground state.", "The crystal's relaxation began in space group F-43m with 13 atoms in the primitive cell, and didn't keep that symmetry."]}, "run_times": {"this_property": ["The learned potential PET-OMat, relaxations of a supercell with a vacancy (51 atoms, 1 defect position): 30 s on 16 vCPUs (AMD EPYC).", "r²SCAN relaxation in a fixed cell (51 atoms, 16 k-points, spin-polarised, 8 steps): 2.3 min on 16 vCPUs (AMD EPYC).", "r²SCAN single point, 3 runs (spin-polarised): from 26 s (13 atoms, 588 k-points) to 4.3 min (51 atoms, 147 k-points) on 16 vCPUs (AMD EPYC), summing to 5.7 min.", "r²SCAN single point (13 atoms, 4×4×4 k-mesh, spin-polarised): 28 s on 4 vCPUs (AMD EPYC).", "r²SCAN relaxation in a fixed cell, 2 runs (16 k-points, spin-polarised): 7.5 min (52 atoms, 6 steps) and 22 min (51 atoms, 12 steps) on 16 vCPUs (Intel Xeon).", "r²SCAN single point, 2 runs (147 k-points, spin-polarised): 10 min (51 atoms) and 22 min (52 atoms) on 32 vCPUs (Intel Xeon).", "r²SCAN single point (51 atoms, 16 k-points, spin-polarised): 7.5 min on 16 vCPUs (Intel Xeon).", "Together these used 29 vCPU-hours.", "Its runs, timed or not, include those on the perfect crystal, but not any shared ones behind its element's energy.", "Besides those, the learned potential PET-OMat, relaxations with an atom of another element moved into the empty site: 8 min on 16 vCPUs (AMD EPYC), for 64 vacancies at once."]}}